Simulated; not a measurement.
{"formula": "Y6Sb2Te3Se", "space_group": "C2/m", "property": "orbital make-up of the electronic states", "method": {"name": "r²SCAN+rVV10, with Löwdin's projections of the states", "program": "our DFT code", "known_error": "In our tests on 61 crystals, our DFT code and VASP agreed within 0.05 eV on a centre and 1 point on a share nine times in ten, but another choice of orbitals often changes a share by 10 to 60% of itself, and typically moves a centre by 0.1 eV, or by 0.3 for an early metal's d and 0.7 for a metal's p."}, "notes": ["Our DFT code projects the states on free atoms' orbitals, made orthogonal by Löwdin's method, and our own script averages over energy, so counts and shares are approximate.", "A shell's centre is the mean energy of the middle 80% of its filled states, over all its element's atoms, and its marks are the means around their 10% and 90% points. Its count includes its share of the bonds, so a formally empty shell has one too.", "Energies are from the Fermi level, and states are counted down to −17 eV. A shell may have gaps between its marks, so its centre is a mean and needn't be a level. Weight in a distant band can pull a mark far out, and the centre too.", "Densities of states are of both spins, and are converged to about 5%, except beside narrow peaks and in dips. Those at the Fermi level are averaged over about 0.1 eV, so beside a steep edge they take in its tail.", "The rest of the states lies in shells that aren't named, such as most elements' outer s, or in no orbital, as between the atoms. Most metals' empty p shells aren't projected on, so their neighbours' counts and shares take in part of that weight.", "The d shell of Y is wide enough to take in part of the neighbours' states, so its weight in the filled states and at the Fermi level can be too high.", "These states are calculated without spin–orbit coupling, which would split Sb 5p, Se 4p and Te 5p."], "values": {"filled_shells": {"Y 4d": {"electrons_per_atom": 2.1, "centre_eV": -3.38, "lower_mark_eV": null, "upper_mark_eV": -0.4}, "Sb 5s": {"electrons_per_atom": 1.5, "centre_eV": -10.12, "lower_mark_eV": -10.4, "upper_mark_eV": -9.3}, "Sb 5p": {"electrons_per_atom": 3.9, "centre_eV": -3.17, "lower_mark_eV": -4.8, "upper_mark_eV": -2.3}, "Te 5s": {"electrons_per_atom": 1.6, "centre_eV": -12.74, "lower_mark_eV": -13.0, "upper_mark_eV": -12.3}, "Te 5p": {"electrons_per_atom": 4.6, "centre_eV": -4.39, "lower_mark_eV": -5.6, "upper_mark_eV": -3.1}, "Se 4p": {"electrons_per_atom": 4.6, "centre_eV": -5.33, "lower_mark_eV": -6.0, "upper_mark_eV": -4.2}}, "states_at_the_fermi_level_per_eV_per_atom": 0.37, "mean_states_per_eV_per_atom_in_ranges_from_the_fermi_level": {"−1.5 to 0 eV": 0.22, "−0.3 to 0 eV": 0.32, "0 to 0.3 eV": 0.45, "0 to 1.5 eV": 0.73}, "shares_at_the_fermi_level_percent": {"Y 4d": 85, "Te 5p": 5, "Sb 5p": 3, "Se 4p": 1, "the rest": 6}, "states_at_the_fermi_level_per_eV_per_atom_of_its_element": {"Y 4d": 0.63, "Sb 5s": 0.005, "Sb 5p": 0.063, "Te 5s": 0.004, "Te 5p": 0.069, "Se 4p": 0.039}}, "structure": {"cell": {"a": 18.846, "b": 4.299, "c": 8.64, "beta": 103.78}, "sites": [["Y", "4i", 0.1557, 0, 0.5834], ["Y", "4i", 0.1681, 0, 0.0761], ["Y", "4i", 0.499, 0, 0.2745], ["Sb", "4i", 0.334, 0, 0.1687], ["Te", "2a", 0, 0, 0], ["Te", "4i", 0.3307, 0, 0.665], ["Se", "2c", 0, 0, 0.5]], "relaxed_in": "r²SCAN+rVV10", "starting_structure": "a calculated one from the Alexandria database"}, "ground_state": {"method": "r²SCAN+rVV10", "program": "our DFT code", "energy_above_hull_meV_per_atom": 23, "magnetic_order": "none"}, "notes_on_the_results": {"notes": ["Part of Y 4d lies far down, among the s bands, which pull its lower mark down to −8.9 eV, so that isn't given as a value.", "Within 1.5 eV of the Fermi level the density of states, per eV and atom and averaged over about 0.1 eV, is highest (1.18) at the upper end of that range. Within 1.5 eV of the Fermi level it is lowest (0.035) at the lower end of that range."]}, "run_times": {"this_property": ["Our DFT code, r²SCAN+rVV10 single point with density of states (12 atoms, 405 k-points, 2,048-point k-mesh for the density of states): 2.0 min on 16 vCPUs (AMD EPYC)."]}}